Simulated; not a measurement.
{"material": "amorphous Ti₆₃W₂₃B₁₄", "nominal_atomic_percent": {"B": 14.0, "Ti": 63.0, "W": 23.0}, "how_its_cells_were_made": "The learned potential PET-MAD-S 1.6 cooled 6 melts of about 100 atoms (starting temperature 4000 to 4400 K) at 110 to 120 K/ps, with its pressure corrected to DFT's, to 45% of their starting temperature, and then to 300 K in a few ps. VASP, in r²SCAN at one k-point, without spin, then relaxed each glass's atoms and volume at 0 K. So fast a quench leaves more disorder than a real glass has, and the composition may really crystallise or unmix.", "cell": "Number 2 of 6. One cell's values scatter about the glass's.", "atoms_in_the_cell": {"B": 14, "Ti": 63, "W": 23}, "structure": {"method": "A learned potential's quench, relaxed in r²SCAN by VASP.", "cubic_cell_side_angstrom": 11.537, "positions_angstrom": {"B": [[11.13, 1.8, 3.97], [9.27, 8.11, 6.19], [8.12, 5.83, 9.49], [6.14, 1.91, 4.01], [5.19, 0.34, 10.22], [2.41, 11.28, 4.04], [2.13, 1.81, 1.73], [3.3, 7.48, 3.05], [9.27, 10.21, 9.19], [5.04, 0.77, 6.77], [4.42, 3.32, 9.86], [8.0, 4.95, 5.07], [7.78, 1.03, 0.64], [8.15, 10.92, 0.91]], "Ti": [[5.97, 5.04, 6.55], [9.71, 4.32, 6.65], [4.7, 4.36, 0.52], [7.26, 7.81, 9.83], [0.32, 4.57, 10.98], [10.6, 1.97, 6.29], [3.81, 4.25, 7.84], [10.25, 5.45, 9.12], [0.09, 7.47, 0.03], [7.02, 7.01, 4.58], [9.27, 6.47, 0.0], [2.07, 2.05, 4.11], [5.92, 5.04, 9.41], [1.32, 8.88, 2.48], [7.57, 2.72, 5.66], [6.92, 0.08, 5.92], [11.26, 6.63, 6.63], [0.62, 10.17, 0.48], [9.77, 7.72, 2.42], [11.32, 5.57, 2.13], [1.3, 6.83, 4.3], [4.57, 2.54, 5.58], [4.25, 6.65, 4.98], [3.05, 11.3, 1.85], [0.93, 0.42, 8.36], [0.17, 4.19, 4.73], [9.31, 3.23, 0.31], [5.26, 8.98, 6.15], [0.03, 2.99, 2.09], [4.05, 8.86, 1.3], [9.8, 10.09, 2.4], [8.26, 5.43, 2.58], [8.07, 6.42, 7.23], [3.03, 11.53, 6.32], [2.71, 9.14, 4.79], [6.48, 2.32, 10.76], [9.69, 0.48, 10.64], [10.08, 10.48, 7.05], [2.65, 8.29, 10.52], [8.08, 9.46, 4.55], [7.17, 2.76, 2.03], [6.12, 2.37, 8.05], [0.53, 11.44, 5.31], [2.98, 5.57, 10.0], [8.59, 0.96, 8.12], [7.69, 9.31, 7.49], [5.42, 10.73, 8.21], [5.96, 4.4, 3.88], [4.74, 0.01, 4.12], [7.33, 10.97, 10.27], [5.39, 8.97, 3.55], [4.44, 2.24, 2.5], [2.97, 4.86, 3.16], [7.24, 5.17, 0.03], [10.93, 8.96, 4.7], [2.95, 11.12, 10.42], [9.77, 8.04, 8.62], [0.71, 1.34, 11.49], [7.08, 8.75, 1.25], [8.34, 3.58, 9.03], [10.91, 2.61, 9.11], [9.43, 9.26, 11.29], [9.42, 0.31, 4.57]], "W": [[5.67, 11.43, 0.89], [0.84, 9.24, 6.94], [1.76, 2.39, 6.89], [9.36, 3.29, 3.79], [2.22, 3.89, 0.96], [2.69, 6.97, 7.18], [4.99, 7.42, 8.37], [9.72, 1.03, 1.86], [5.04, 6.93, 11.22], [2.98, 9.56, 8.21], [9.78, 6.37, 4.68], [5.27, 6.54, 2.32], [0.84, 7.22, 8.98], [5.14, 9.51, 10.46], [0.96, 4.62, 7.98], [3.82, 1.37, 8.6], [7.32, 0.22, 2.99], [0.09, 9.85, 9.54], [2.09, 2.95, 9.73], [2.62, 4.61, 5.63], [0.58, 0.19, 2.63], [2.58, 6.51, 1.07], [3.8, 1.74, 11.5]]}}, "density": {"method": "The volume that VASP's r²SCAN gave after the learned potential's quench.", "known_error": "Against 31 measured amorphous metals it was 3% high on average, and its root-mean-square error in a change was 9%.", "g_per_cm3": 8.0}, "resistivity": {"method": "Calculated by the Kubo–Greenwood formula, in r²SCAN without spin, by our plane-wave PAW DFT code, at 500 eV on a shifted 3×3×3 mesh. The formula's delta function is broadened to a half-width of 0.1 eV at 1/e of its height. The conductivity is averaged over the axes. The structure is VASP's relaxed one, with no thermal motion, so the temperature enters only by the Fermi function. Spin–orbit coupling, localisation beyond the cell, and a real sample's impurities, voids and surfaces are left out.", "known_error": "It narrowly missed our bar on 93 measured amorphous metals with under 40% of Mn, Fe and Co. It was about 10% low on average, and the root-mean-square error of the logarithm was 26% (32% among films), against 53% for one constant. By a split made afterwards, the 71 that are based on transition metals give 21% against 28%, with 83% of clearly different pairs in the right order, where our bar is 85%. All ten that measure over 300 µΩ cm came out at 0.4 to 0.7 of that. Only one of the 93 held nitrogen, and none was a boride or phosphide of an early transition metal.", "at_300_k_microohm_cm": 168.0, "at_other_broadenings_microohm_cm": {"0.05 eV": 168.0, "0.2 eV": 166.0, "0.4 eV": 162.0}, "notes_on_the_results": {"cautions": ["Among the checked alloys that were calculated at 100 to 200 µΩ cm, one constant did as well as this method (22%), so a small difference from another such alloy may not be real."]}}, "density_of_states": {"method": "Our sums over the same levels, in r²SCAN without spin, by our plane-wave PAW DFT code, each broadened by exp(−x²/s²) with s = 0.15 eV, and counting both spins.", "known_error": "It wasn't checked against measurements. A measured Sommerfeld coefficient is larger than the bare one, by the electrons' coupling to vibrations and spins.", "at_the_fermi_level_per_ev_and_atom": 0.94}, "run_times": ["r²SCAN ground state and Kubo–Greenwood sums in our DFT code (100 atoms): 240 s on 16 vCPUs (AMD EPYC)."]}